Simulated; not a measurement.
{"title": "HF turning OH into H₂O, with a second HF as the proton's relay, on GaN(10-10), with one OH on each top Ga and one H on each top N", "sort": "an anion's removal by an acid", "process": "chemical etching, by neutral molecules or atoms in a vacuum, with no ions, light or solvent", "equation": "*Ga + *OH + HF(g) + HF(g) → *Ga–F + HF(g) + H₂O(g)", "notation": "A star marks an atom that is bound to the rest of the solid, a dot a dangling bond, and (g) one molecule or atom in the gas.", "surface": "GaN(10-10), with one OH on each top Ga and one H on each top N.", "molecules": ["HF, hydrogen fluoride"], "series": [{"series": "A molecule parts over two of the surface's atoms (the etchant: HF; the surface: GaN(10-10), with one OH on each top Ga and one H on each top N; the atoms to which its halves are drawn: Ga and OH)", "what_changes": "the proton's relay", "here": "HF"}, {"series": "A molecule parts over two of the surface's atoms (the etchant: HF; the proton's relay: HF; the atoms to which its halves are drawn: a cation and OH)", "what_changes": "the surface and its site", "here": "GaN(10-10), with one OH on each top Ga and one H on each top N; Ga and OH"}], "method": {"slab": "The slab was cut from the bulk crystal, with 4 bilayers and the same ending on its back. That and the lowest 2 bilayers are held. The best arrangements from annealing with the learned potential PET-MAD-S were at most 0.01 eV lower in DFT. For this record DFT relaxed all but the 66 held atoms of the slab's 132 (Ga₄₈N₄₈H₂₄O₁₂), in a periodic cell of 10.85 by 10.35 Å at 118° (0.99 nm²) that is 27.5 Å high. The cell's sides and the held atoms' places were set beforehand, with our DFT code, another plane-wave PAW code.", "dft": "Plane-wave PAW DFT in VASP 6.6.1, with a cutoff of 500 eV, the Γ point alone, Gaussian smearing of 0.01 eV and a dipole correction. Each gas is one molecule in a box, at the same cutoff. The PAW datasets are VASP's F_GW_new, Ga_d, H_GW, N_GW_new and O_GW_new, whose projectors are applied in real space on slabs. Structures were converged on r²SCAN+rVV10's own forces, to 0.03 eV/Å unless a doubt says otherwise, by our optimiser, in which a learned potential only chooses the next point. Each energy is then a single point from a fresh start, with its total moment held at a whole number. Where a closed shell on a slab had orbitals that polarise easily, or a narrow gap, a start with opposed moments was tried too, and a triplet if that won, if the gap was narrow or, in r²SCAN+rVV10, if one atom had filled and empty levels close together. A molecule with a small gap was tried at other total moments. Other methods began from r²SCAN+rVV10's moments, and on a slab kept an open shell's total. The lowest state is given, and that search can miss a lower one. The values in HSE06-D3(BJ), rev-vdW-DF2 and RPBE are such single points on r²SCAN+rVV10's structures, and not those methods' own minima or saddles. RPBE has no dispersion term, so can put a state that dispersion binds, as it does a large adsorbed molecule, far too high. Short launches in RPBE start each run, seed its spins, and print the charges of r²SCAN+rVV10's orbitals, which they then hold still. Their energies and forces, of which VASP can warn, aren't used. HSE06's exact exchange is on VASP's coarser grid (PRECFOCK = Fast), which by an estimate puts about 1% of such cases off by 0.02 to 0.05 eV, or over 10% of a small value.", "search": "Paths were searched with the potential PET-MAD (PET-MAD-S 1.6, learned from r²SCAN without spin), with D3(BJ) added. From 3 choices of reacting atoms it relaxed 168 poses with the bonds half made, tried to climb from 18 of them to saddles, and drove the bonds from 16 other starts, and found 27 paths, repeats included. The choices were of these sorts: over two bonded atoms; over two atoms that aren't bonded. 3 of the lowest paths were then tried in DFT. The record gives one that runs downhill from the gas if there is one, and otherwise the lowest, preferring those without side reactions. Each saddle has a negative curvature in DFT, and was followed down on both sides. A lower path, or another reaction altogether, may exist. Any barrier between the gas and the path's start wasn't searched for in DFT. Beside those counts, a second search from 29 new starts, with another learned potential, offered DFT one further path. The lowest product was also sought by a second search, from new starts. DFT also relaxed an adsorbed form that an earlier search had met on this surface, for this step or another. That gave the adsorbed complex, in which one gas lies 5.1 Å from the nearest of the surface's reacting atoms.", "zero_point_terms": "They are harmonic, from the vibrations of 11 atoms at and around the reacting bonds, with all the others held. DFT's are from central differences of 0.03 Å, which soften the turning of an X–H, so that a free H₂'s or HF's reads up to about 200i cm⁻¹. "}, "known_errors": ["This sort of step hasn't been checked against measurements. Where 17 saddles from the same search were set against experiments, mostly for small molecules on silicon and metals, r²SCAN+rVV10's energy from the gas was off by 0.38 eV on average (70% of their mean size), and too low in 16. These checks, and any counts of repeated searches, are from calculations in our DFT code, another code. The quickest 26 of 28 steps that were searched afresh in both codes had the same sort of outcome, though in one a search found only a part of the path. Their r²SCAN+rVV10 barriers and other energies differed by a mean 0.018 eV (under 2%), and by at most 0.05 eV but for two reaction energies (0.13 and 0.28 eV), whose searches probably found different products. The other 2 weren't compared.", "In a random 44 steps with a whole barrier, a harder search from another seed moved that by a mean 0.04 eV (3%), and lowered no highest saddle by over 0.05 eV, but in two it found only a barrier 0.3 or 0.5 eV (5 or 48%) higher. Of eight with a partial or stray path, it lowered one by 1.05 eV (75% of those barriers' mean). Of 11 with no barrier, it gave a saddle in one. ", "Energies are electronic ones, extrapolated to no smearing, with no zero-point, thermal or entropy terms and no spin–orbit coupling. They hold for this slab and coverage, and the slab's size wasn't varied for this case."], "doubts": ["Some of these results are doubtful; see the notes after them."], "reacting_bonds": {"mechanism_searched": "The molecule's F goes to Ga. Its H goes to OH, which leaves as H₂O. The proton goes by way of a second HF, which takes it and gives up one of its own.", "site_and_mechanism": "over two bonded atoms", "bonds_to_form": ["Ga85–F133", "F135–H134", "O97–H136"], "bonds_to_break": ["F133–H134", "F135–H136"], "bonds_free_to_break_or_stay": ["O97–Ga85"]}, "outcome": "One saddle was found on the path. The step's largest rise is from the adsorbed complex to the products apart.", "values": [{"quantity": "barrier, for a later part of the step", "definition": "The energy of the saddle less that of the adsorbed complex. The path itself starts 0.21 eV above the latter, and no barrier between those two was calculated.", "eV": {"r²SCAN+rVV10": 0.32, "HSE06-D3(BJ)": 0.38, "rev-vdW-DF2": 0.32, "RPBE": 0.36}, "agreement": "The slab's 3 methods with dispersion span 0.06 eV, or 19% of r²SCAN+rVV10's value.", "zero_point_term_to_add_eV": {"r²SCAN+rVV10": 0.0}}, {"quantity": "saddle's energy from the gas, for a later part of the step", "definition": "The energy of the saddle less that of the reactants apart. It's negative where the saddle lies below the gas's level.", "eV": {"r²SCAN+rVV10": -1.45, "HSE06-D3(BJ)": -1.2, "rev-vdW-DF2": -1.25, "RPBE": -0.42}, "agreement": "The slab's 3 methods with dispersion agree on the sign, and span 0.25 eV, or 17% of r²SCAN+rVV10's value. RPBE, without dispersion, has the same sign as r²SCAN+rVV10.", "zero_point_term_to_add_eV": {"r²SCAN+rVV10": 0.15}}, {"quantity": "reverse barrier, for a part of the step", "definition": "The energy of the saddle less that of the path's end.", "eV": {"r²SCAN+rVV10": 0.09, "HSE06-D3(BJ)": 0.05, "rev-vdW-DF2": 0.03, "RPBE": 0.05}, "agreement": "The slab's 3 methods with dispersion span 0.06 eV.", "zero_point_term_to_add_eV": {"r²SCAN+rVV10": -0.05}}, {"quantity": "largest rise", "definition": "Each method's own largest rise from one state to a later one, between the reactants and the products, among the states that it calculated. In r²SCAN+rVV10 it's from the adsorbed complex to the products apart.", "eV": {"r²SCAN+rVV10": 1.52, "HSE06-D3(BJ)": 1.38, "rev-vdW-DF2": 1.35, "RPBE": 0.46}, "agreement": "The slab's 3 methods with dispersion span 0.17 eV, or 11% of r²SCAN+rVV10's value.", "zero_point_term_to_add_eV": {"r²SCAN+rVV10": -0.14}}, {"quantity": "adsorption energy", "definition": "The energy of the adsorbed complex less that of the reactants apart. It's negative where the gas binds, before it reacts. Only places near the reacting sites were searched.", "eV": {"r²SCAN+rVV10": -1.77, "HSE06-D3(BJ)": -1.58, "rev-vdW-DF2": -1.58, "RPBE": -0.78}, "agreement": "The slab's 3 methods with dispersion agree on the sign, and span 0.19 eV, or 11% of r²SCAN+rVV10's value. RPBE, without dispersion, has the same sign as r²SCAN+rVV10.", "zero_point_term_to_add_eV": {"r²SCAN+rVV10": 0.14}}, {"quantity": "reaction energy", "definition": "The energy of the products apart less that of the reactants apart. It's negative where the step releases energy. The surface after was relaxed from this path's end, and may not be in its lowest form.", "eV": {"r²SCAN+rVV10": -0.25, "HSE06-D3(BJ)": -0.2, "rev-vdW-DF2": -0.22, "RPBE": -0.32}, "agreement": "The slab's 3 methods with dispersion agree on the sign, and span 0.05 eV, or 20% of r²SCAN+rVV10's value. RPBE, without dispersion, has the same sign as r²SCAN+rVV10.", "zero_point_term_to_add_eV": {"r²SCAN+rVV10": 0.01}}, {"quantity": "reaction energy before anything leaves", "definition": "The energy of the path's end less that of the reactants apart.", "eV": {"r²SCAN+rVV10": -1.54, "HSE06-D3(BJ)": -1.25, "rev-vdW-DF2": -1.28, "RPBE": -0.47}, "agreement": "The slab's 3 methods with dispersion agree on the sign, and span 0.29 eV, or 19% of r²SCAN+rVV10's value. RPBE, without dispersion, has the same sign as r²SCAN+rVV10.", "zero_point_term_to_add_eV": {"r²SCAN+rVV10": 0.2}}, {"quantity": "desorption energy of what leaves", "definition": "The energy of the products apart less that of the path's end. It includes the surface's relaxation afterwards, and no barrier to it was searched for.", "eV": {"r²SCAN+rVV10": 1.29, "HSE06-D3(BJ)": 1.04, "rev-vdW-DF2": 1.06, "RPBE": 0.15}, "agreement": "The slab's 3 methods with dispersion agree on the sign, and span 0.25 eV, or 19% of r²SCAN+rVV10's value. RPBE, without dispersion, has the same sign as r²SCAN+rVV10.", "zero_point_term_to_add_eV": {"r²SCAN+rVV10": -0.19}}], "notes": ["A separate search over sites and conformers found no product of this equation alone that lies more than 0.05 eV below this path's.", "No rate is given, since the barrier or the vibrations that were calculated don't support one."], "states": {"about": "All of these are r²SCAN+rVV10's, unless a key names another method. An atom's number is its place in the cell, and a bonded neighbour is any atom within about 1.3 times the sum of the covalent radii, which at a saddle can be a mere contact. Energies count from the surface before the step, with any arriving gas far away. An imaginary wavenumber is from DFT's curvature along a direction that the optimiser's model gave, so its size is roughly a lower limit. Stiff vibrations are the harmonic ones above 1300 cm⁻¹, of the atoms around the reacting bonds alone. A slab's gap and edges are those of the whole thin slab at its k-points, surface states and underside included, so they aren't the material's own. Where a molecule has no bound empty level, its LUMO is a state of its box. The dipole is the whole cell's, and is positive where its positive end is on top. Bader's charges are from VASP's smooth valence density, in basins that critic2 found, and in tests lay up to 0.23 e from those of our DFT code (about 6% of Si's, and 10% of H's). ", "in_order": [{"state": "the surface before the step", "is": "a minimum", "lengths_Å": {"O97–Ga85": 1.83}, "stiff_vibrations_per_cm": [3347, 3715], "bonded_neighbours_Å": {"Ga85": "O97 1.83, N79 1.94, N81 1.95, N91 1.95", "O97": "H98 0.97, Ga85 1.83"}, "bader_charges_e": {"Ga85": 1.7, "O97": -1.3}, "gap_eV": {"r²SCAN+rVV10": 2.88, "HSE06-D3(BJ)": 3.84}, "band_edges_from_the_vacuum_eV": {"r²SCAN+rVV10": {"highest_filled": -6.52, "lowest_empty": -3.64}, "HSE06-D3(BJ)": {"highest_filled": -7.14, "lowest_empty": -3.3}}, "dipole_e_Å": -0.02}, {"state": "the first arriving gas", "is": "a molecule of HF", "lengths_Å": {"F133–H134": 0.92}, "stiff_vibrations_per_cm": [4055], "bonded_neighbours_Å": {"F133": "H134 0.92", "H134": "F133 0.92"}, "bader_charges_e": {"F133": -0.77, "H134": 0.77}, "homo_lumo_gap_eV": {"r²SCAN+rVV10": 9.72, "HSE06-D3(BJ)": 10.73}}, {"state": "the second arriving gas", "is": "a molecule of HF", "lengths_Å": {"F135–H136": 0.92}, "stiff_vibrations_per_cm": [4055], "bonded_neighbours_Å": {"F135": "H136 0.92", "H136": "F135 0.92"}, "bader_charges_e": {"F135": -0.77, "H136": 0.77}, "homo_lumo_gap_eV": {"r²SCAN+rVV10": 9.72, "HSE06-D3(BJ)": 10.73}}, {"state": "the adsorbed complex", "is": "a minimum off the path, the lowest that was found with the gas whole, which may lie at another site", "energy_eV": -1.77, "lengths_Å": {"F135–H134": 4.73, "F133–H134": 1.01, "F135–H136": 1.06, "H136–O105": 1.3, "H134–O97": 1.41}, "stiff_vibrations_per_cm": [1775, 2340, 3351, 3363], "bonded_neighbours_Å": {"O97": "H98 0.99, Ga85 1.85", "O105": "H106 0.98, Ga89 1.86", "F133": "H134 1.01", "H134": "F133 1.01", "F135": "H136 1.06", "H136": "F135 1.06"}, "bader_charges_e": {"O97": -1.32, "O105": -1.32, "F133": -0.81, "H134": 0.73, "F135": -0.81, "H136": 0.72, "sum over the atoms from the gas": -0.17}, "gap_eV": {"r²SCAN+rVV10": 2.89, "HSE06-D3(BJ)": 3.85}, "dipole_e_Å": -0.31}, {"state": "the path's start", "is": "a minimum", "energy_eV": -1.56, "lengths_Å": {"Ga85–F133": 3.77, "F135–H134": 1.42, "O97–H136": 1.17, "F133–H134": 0.98, "F135–H136": 1.17, "O97–Ga85": 1.89}}, {"state": "the saddle", "is": "a saddle", "energy_eV": -1.45, "lengths_Å": {"Ga85–F133": 2.68, "F135–H134": 1.17, "O97–H136": 1.04, "F133–H134": 1.1, "F135–H136": 1.4, "O97–Ga85": 1.94}, "angles_deg": {"H134–F133–Ga85": 102, "O97–Ga85–F133": 73, "F133–H134–F135": 166, "H136–F135–H134": 84, "F135–H136–O97": 167, "Ga85–O97–H136": 121}, "stiff_vibrations_per_cm": [1395, 1530, 1661, 2565, 2897, 3350], "bonded_neighbours_Å": {"Ga85": "N91 1.92, N79 1.93, N81 1.95, O97 1.94", "O97": "H98 1.01, H136 1.04, Ga85 1.94", "F133": "H134 1.10", "H134": "F133 1.10, F135 1.17", "F135": "H134 1.17", "H136": "O97 1.04"}, "bader_charges_e": {"Ga85": 1.73, "O97": -1.36, "F133": -0.81, "H134": 0.73, "F135": -0.78, "H136": 0.71}, "gap_eV": {"r²SCAN+rVV10": 2.88, "HSE06-D3(BJ)": 3.84}, "dipole_e_Å": -0.22}, {"state": "the path's end", "is": "a minimum", "energy_eV": -1.54, "lengths_Å": {"Ga85–F133": 2.12, "F135–H134": 0.99, "O97–H136": 0.99, "F133–H134": 1.38, "F135–H136": 1.66, "O97–Ga85": 2.01}, "stiff_vibrations_per_cm": [1689, 2605, 2727, 3333, 3368], "bonded_neighbours_Å": {"Ga85": "N91 1.94, N79 1.95, N81 2.00, O97 2.01, F133 2.12", "O97": "H136 0.99, H98 1.03, Ga85 2.01", "F133": "Ga85 2.12, Ga90 2.33", "H134": "F135 0.99", "F135": "H134 0.99", "H136": "O97 0.99"}, "bader_charges_e": {"Ga85": 1.78, "O97": -1.36, "F133": -0.81, "H134": 0.76, "F135": -0.8, "H136": 0.7}, "gap_eV": {"r²SCAN+rVV10": 2.87, "HSE06-D3(BJ)": 3.83}, "dipole_e_Å": -0.06, "other_bonds_since_the_reactants": "Ga90–F133 formed"}, {"state": "the surface after the step", "is": "a minimum", "lengths_Å": {"Ga85–F133": 1.8}, "stiff_vibrations_per_cm": [3346], "bonded_neighbours_Å": {"Ga85": "F133 1.80, N81 1.93, N79 1.93, N91 1.94", "F133": "Ga85 1.80"}, "bader_charges_e": {"Ga85": 1.74, "F133": -0.76}, "gap_eV": {"r²SCAN+rVV10": 2.88, "HSE06-D3(BJ)": 3.84}, "band_edges_from_the_vacuum_eV": {"r²SCAN+rVV10": {"highest_filled": -6.79, "lowest_empty": -3.9}, "HSE06-D3(BJ)": {"highest_filled": -7.41, "lowest_empty": -3.57}}, "dipole_e_Å": -0.16}, {"state": "the first leaving gas", "is": "a molecule of HF", "lengths_Å": {"F135–H134": 0.92}, "stiff_vibrations_per_cm": [4047], "bonded_neighbours_Å": {"H134": "F135 0.92", "F135": "H134 0.92"}, "bader_charges_e": {"H134": 0.77, "F135": -0.77}, "homo_lumo_gap_eV": {"r²SCAN+rVV10": 9.72, "HSE06-D3(BJ)": 10.73}}, {"state": "the second leaving gas", "is": "a molecule of H₂O", "lengths_Å": {"O97–H136": 0.96}, "stiff_vibrations_per_cm": [1637, 3783, 3886], "bonded_neighbours_Å": {"O97": "H98 0.96, H136 0.96", "H136": "O97 0.96"}, "bader_charges_e": {"O97": -1.23, "H136": 0.62}, "homo_lumo_gap_eV": {"r²SCAN+rVV10": 7.2, "HSE06-D3(BJ)": 7.95}}]}, "structures": {"about": "Positions in Å of the reacting groups and the atoms that hold them, with the vacuum along +z. The minima and saddles are r²SCAN+rVV10's. The slab is periodic in its plane, so two bonded atoms may be printed a cell apart.", "the path's start": "N79 -3.39 6.27 16.47; N81 -0.59 7.78 16.41; Ga85 -2.27 7.59 17.32; Ga90 -5.10 6.03 17.39; N91 -3.21 9.28 17.32; O97 -1.74 7.08 19.06; H98 -0.91 7.55 19.33; F133 -4.92 8.59 19.81; H134 -4.35 7.92 20.25; F135 -3.46 6.88 20.62; H136 -2.55 7.00 19.90", "the saddle": "N79 -3.39 6.26 16.51; N81 -0.61 7.78 16.42; Ga85 -2.30 7.60 17.37; Ga90 -5.10 6.04 17.46; N91 -3.20 9.30 17.29; O97 -1.50 7.05 19.04; H98 -0.66 7.57 19.28; F133 -4.22 7.74 19.23; H134 -3.77 7.19 20.07; F135 -3.12 6.48 20.75; H136 -2.09 6.81 19.86", "the path's end": "N79 -3.38 6.25 16.50; N81 -0.64 7.78 16.46; Ga85 -2.36 7.58 17.48; Ga90 -5.08 6.04 17.48; N91 -3.20 9.32 17.30; O97 -1.29 7.11 19.11; H98 -0.42 7.64 19.26; F133 -3.86 7.36 18.96; H134 -3.50 7.15 20.27; F135 -3.00 6.90 21.09; H136 -1.78 7.03 19.96"}, "notes_on_the_results": {"doubts": ["At the path's start F135–H136 parted already. No saddle was located for that, and one may lie higher."]}, "run_times": ["search for the step's paths with the learned potential PET-MAD and D3(BJ) (136 atoms): 2,513 s on 16 vCPUs (AMD EPYC).", "starts for a second search with the learned potential PET-MAD and D3(BJ) (136 atoms): 343 s on 8 vCPUs (AMD EPYC).", "searches for saddles and their ends with a learned potential, and not DFT (136 atoms): 87 s on one shared H100.", "single points on a second search's paths with the learned potential PET-MAD and D3(BJ) (136 atoms): 102 s on 4 vCPUs (AMD EPYC).", "r²SCAN+rVV10 relaxation in VASP, with the learned potential PET-MAD choosing the steps (132 atoms): 1,681 s on 16 vCPUs (AMD EPYC).", "r²SCAN+rVV10 single point in VASP, after a rough start in RPBE, 17 runs (131 to 136 atoms): 381 to 1,241 s each on 32 vCPUs (AMD EPYC, Intel Xeon).", "r²SCAN+rVV10 relaxation of a molecule in VASP, with the learned potential PET-MAD choosing the steps, 3 runs (2 to 3 atoms): 70 to 112 s each on 8 vCPUs (AMD EPYC).", "r²SCAN+rVV10 single point of a molecule in VASP, after a rough start in RPBE, 3 runs (2 to 3 atoms): 91 to 97 s each on 8 vCPUs (AMD EPYC).", "r²SCAN+rVV10 search for saddles and their ends in VASP, with the learned potential PET-MAD choosing the steps (136 atoms): 7,642 s on 32 vCPUs (AMD EPYC).", "r²SCAN+rVV10 relaxation in VASP, with the learned potential PET-MAD choosing the steps, 13 runs (131 to 136 atoms): 396 to 1,040 s each on 32 vCPUs (AMD EPYC, Intel Xeon).", "search for the lowest product with the learned potential PET-MAD and D3(BJ), 2 runs (134 to 136 atoms): 153 to 276 s each on 16 vCPUs (AMD EPYC, Intel Xeon).", "first guesses at the step's saddles with the learned potential PET-MAD and D3(BJ) (134 atoms): 375 s on 16 vCPUs (AMD EPYC).", "relaxations with a learned potential, and not DFT (131 atoms): 18 s on one shared H100.", "relaxations with the learned potential PET-MAD and D3(BJ) (131 atoms): 61 s on 8 vCPUs (AMD EPYC).", "rev-vdW-DF2 single point of a molecule in VASP, after a rough start in RPBE, 3 runs (2 to 3 atoms): 34 to 35 s each on 8 vCPUs (AMD EPYC).", "RPBE single point of a molecule in VASP, after a rough start in RPBE, 3 runs (2 to 3 atoms): 19 to 20 s each on 8 vCPUs (AMD EPYC).", "HSE06-D3(BJ) single point of a molecule in VASP, after a rough start in RPBE, 3 runs (2 to 3 atoms): 25 to 33 s each on 8 vCPUs (AMD EPYC).", "rev-vdW-DF2 single point in VASP, after a rough start in RPBE, 5 runs (131 to 136 atoms): 236 to 543 s each on 16 vCPUs (AMD EPYC, Intel Xeon).", "RPBE single point in VASP, after a rough start in RPBE, 5 runs (131 to 136 atoms): 272 to 401 s each on 16 vCPUs (AMD EPYC, Intel Xeon).", "HSE06-D3(BJ) single point in VASP, after a rough start in RPBE, 5 runs (131 to 136 atoms): 836 to 1,930 s each on 32 vCPUs (AMD EPYC).", "r²SCAN+rVV10 force constants by finite differences in VASP, 5 runs (131 to 136 atoms): 5,721 to 8,746 s each on 32 vCPUs (AMD EPYC, Intel Xeon).", "r²SCAN+rVV10 force constants by finite differences in VASP, 3 runs (2 to 3 atoms): 263 to 418 s each on 8 vCPUs (AMD EPYC)."]}